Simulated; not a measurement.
{"formula": "SrBi2Te4", "space_group": "Cmcm", "property": "Bader charges", "method": {"name": "r²SCAN+rVV10, with Bader's analysis of the density", "program": "our DFT code", "known_error": "In our tests on over 100 crystals, our DFT code's and VASP's mean charges of an element differed by 0.01 e in the median, and by about 0.3 e at most, in perchlorates, where our DFT code's match a calculation with all the electrons."}, "notes": ["Sites are numbered by element in the order of the structure's list, and are given only where an element's atoms differ by 0.05 e or more.", "A Bader charge is not an oxidation state: in a salt it's usually smaller, and in an alloy it also counts how the atoms share the space.", "Our own script averages the atoms' charges, and gives any maximum of the density on a bond between two like atoms of a non-metal or metalloid to those atoms.", "The values leave out spin–orbit coupling.", "The remaining notes are on the crystal's structure and ground state.", "Without spin–orbit coupling, the gap in r²SCAN+rVV10 of a compound of Pb, Bi or Po can be far wider than the real one, as it is in PbTe and Bi₂Te₃.", "With spin–orbit coupling a gap in r²SCAN+rVV10 is usually too narrow, so it needn't be nearer the real one than the gap without."], "values": {"mean_charges_e": {"Sr": 1.49, "Bi": 0.87, "Te": -0.81}, "charges_of_unlike_sites_e": {"Te1": -0.74, "Te2": -0.92, "Te3": -0.79}, "mean_basin_volumes_Å3": {"Sr": 21.4, "Bi": 26.4, "Te": 44.0}}, "structure": {"cell": {"a": 4.457, "b": 14.616, "c": 15.355}, "sites": [["Sr", "4c", 0, 0.1139, 0.25], ["Bi", "8f", 0, 0.3652, 0.0709], ["Te", "4a", 0, 0, 0], ["Te", "4c", 0, 0.4533, 0.25], ["Te", "8f", 0, 0.2745, 0.6167]], "relaxed_in": "r²SCAN+rVV10", "starting_structure": "a calculated one from the Alexandria database"}, "ground_state": {"method": "r²SCAN+rVV10", "program": "our DFT code", "energy_above_hull_meV_per_atom": 74, "magnetic_order": "none"}, "notes_on_the_results": {"notes": ["The remaining notes are on the crystal's structure and ground state.", "Spin–orbit coupling takes the ground state's density of states at the Fermi level from 0.00 to 0.03 per eV per atom."]}, "run_times": {"this_property": ["Our DFT code, r²SCAN+rVV10 single point with Bader charges (14 atoms, 80 k-points): 35 s on 4 vCPUs (AMD EPYC)."]}}